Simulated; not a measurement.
{"formula": "Ba2InGeTe5", "space_group": "Cmc2_1", "property": "electric field gradients and quadrupole couplings", "method": {"name": "r²SCAN+rVV10", "program": "dft", "known_error": "In our tests on 74 crystals, 83 quadrupole couplings of various elements lay typically 10% from the measured ones, and within 25% four times in five, though small ones can be far off."}, "notes": ["The gradients are for atoms at rest. Vzz is the tensor's principal value of largest size. A coupling is the size of eQVzz/h, for the isotope's tabulated quadrupole moment Q (Stone, IAEA, INDC(NDS)-0833, 2021). A site's number counts its element's sites in the structure's order.", "Spin–orbit coupling is left out, which can move the gradients at and beside In and Te. In our tests it moved some heavy elements' by next to nothing, and Bi's in Bi₂Se₃ by over half."], "caution": "Some of these results are doubtful; see the notes after them.", "structure": {"cell": {"a": 4.535, "b": 20.713, "c": 13.461}, "sites": [["Ba", "4a", 0, 0.1131, 0], ["Ba", "4a", 0, 0.1253, 0.3847], ["In", "4a", 0, 0.4277, 0.238], ["Ge", "4a", 0, 0.2299, 0.6653], ["Te", "4a", 0, 0.0468, 0.6234], ["Te", "4a", 0, 0.2795, 0.0287], ["Te", "4a", 0, 0.2994, 0.3175], ["Te", "4a", 0, 0.3574, 0.6899], ["Te", "4a", 0, 0.4992, 0.4115]], "relaxed_in": "r²SCAN+rVV10", "starting_structure": "a calculated one from the Alexandria database"}, "values": {"sites": {"Ba1": {"Vzz_1e21_V_per_m2": -5.8, "asymmetry": 0.94, "isotope": "137Ba", "quadrupole_coupling_size_MHz": 33.1, "highest_NQR_line_MHz": 18.8}, "Ba2": {"Vzz_1e21_V_per_m2": 4.03, "asymmetry": 0.13, "isotope": "137Ba", "quadrupole_coupling_size_MHz": 23.0, "highest_NQR_line_MHz": 11.5}, "In": {"Vzz_1e21_V_per_m2": 5.55, "asymmetry": 0.17, "Vzz_axis": "towards a neighbouring Te", "isotope": "115In", "quadrupole_coupling_size_MHz": 104, "highest_NQR_line_MHz": 17.2}, "Ge": {"Vzz_1e21_V_per_m2": -7.64, "asymmetry": 0.05, "isotope": "73Ge", "quadrupole_coupling_size_MHz": 36.2, "highest_NQR_line_MHz": 6.03}, "Te1": {"Vzz_1e21_V_per_m2": -37.1, "asymmetry": 0.61}, "Te2": {"Vzz_1e21_V_per_m2": -38.1, "asymmetry": 0.37}, "Te3": {"Vzz_1e21_V_per_m2": -19.5, "asymmetry": 0.36}, "Te4": {"Vzz_1e21_V_per_m2": 43.6, "asymmetry": 0.2}, "Te5": {"Vzz_1e21_V_per_m2": 33.4, "asymmetry": 0.1}}}, "ground_state": {"method": "r²SCAN+rVV10", "program": "dft", "energy_above_hull_meV_per_atom": 75, "magnetic_order": "none"}, "notes_on_the_results": {"notes": ["By Löwdin's projections, In's p orbital along the axis of Vzz holds 0.56 electrons, and the two across it 0.61 each on average. These counts move charge from anions to cations, so they compare only between sites with like neighbours, and to about 0.03 electron. In our tests an imbalance of under 0.2 electron followed the gradient poorly.", "At Ba1, Ba2, Ge, Te1, Te2, Te3, Te4 and Te5, a coarser mesh of k-points may change the gradient by up to a quarter, or by 0.04 × 10²¹ V/m² where it is small.", "Where the asymmetry is near 1, Vzz's sign and axis say little."]}, "run_times": {"this_property": ["r²SCAN+rVV10 single point with electric field gradients, 2 runs (18 atoms): 44 s (144 k-points) and 88 s (360 k-points) on 16 vCPUs.", "r²SCAN+rVV10 single point (18 atoms, 144 k-points): 81 s on 16 vCPUs (Intel Xeon).", "Together these used 57 vCPU-minutes."]}}